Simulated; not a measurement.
{"formula": "LiBa2Si3", "space_group": "Fddd", "property": "Bader charges", "method": {"name": "r²SCAN, with Bader's analysis of the density", "program": "our DFT code", "known_error": "In our tests on over 100 crystals, our DFT code's and VASP's mean charges of an element differed by 0.01 e in the median, and by about 0.3 e at most, in perchlorates, where our DFT code's match a calculation with all the electrons."}, "notes": ["A Bader charge is not an oxidation state: in a salt it's usually smaller, and in an alloy it also counts how the atoms share the space.", "Our own script averages the atoms' charges, and gives any maximum of the density on a bond between two like atoms of a non-metal or metalloid to those atoms."], "caution": "The crystal's structure or ground state is in some doubt; see the notes after the results.", "values": {"mean_charges_e": {"Li": 0.84, "Ba": 1.2, "Si": -1.08}, "mean_basin_volumes_Å3": {"Li": 4.2, "Ba": 29.7, "Si": 32.9}}, "structure": {"origin_choice": 2, "cell": {"a": 8.743, "b": 15.2, "c": 19.535}, "sites": [["Li", "16f", 0.125, 0.2926, 0.125], ["Ba", "16g", 0.125, 0.125, 0.0007], ["Ba", "16g", 0.125, 0.125, 0.4997], ["Si", "16f", 0.125, 0.4677, 0.125], ["Si", "32h", 0.1112, 0.2966, 0.8788]], "relaxed_in": "r²SCAN", "starting_structure": "a calculated one from the Materials Project"}, "ground_state": {"method": "r²SCAN", "program": "our DFT code", "energy_above_hull_meV_per_atom": 0, "magnetic_order": "none"}, "notes_on_the_results": {"notes": ["The remaining notes are on the crystal's structure and ground state.", "Learned potentials relaxed some other structures of this formula and put them higher, and DFT didn't calculate them, so one may still be lower.", "In r²SCAN, a gap as narrow as this crystal's is often half the real one, or less."]}, "run_times": {"this_property": ["Our DFT code, r²SCAN single point with Bader charges (24 atoms, 75 k-points): 15 s on 16 vCPUs (AMD EPYC)."]}}